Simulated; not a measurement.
{"formula": "Hf2O(PO4)2", "space_group": "C2/m", "property": "infrared spectrum", "method": {"name": "r²SCAN, from the harmonic vibrations at Γ and the Born charges", "program": "dft", "known_error": "In our tests of r²SCAN on 200 measured infrared and Raman lines of 41 crystals, half of the frequencies were within 1.6% and nine in ten within 7%, soft ones worst, but no intensity was compared with a measurement."}, "notes": ["By symmetry, the optical modes are 24Ag + 15Bg, seen in Raman spectra alone; and 14Au + 22Bu, seen in infrared spectra alone.", "Only a few kinds of bond are examined in naming a mode's motion, so it may also stretch others.", "The lines are at their harmonic, transverse frequencies. Stability away from Γ wasn't calculated. Intensities are areas, averaged over directions and for a mole of the formula as it's written. A relative one has the largest as 100, and is null where symmetry forbids the line. Brackets give the direction of the field that is absorbed. Only the main shares of the kinetic energy are given.", "The values leave out spin–orbit coupling.", "The remaining notes are on the crystal's structure and ground state.", "The gap in r²SCAN is typically 20 to 30% too narrow, by our tests."], "caution": "Some of these results are doubtful; see the notes after them.", "values": {"infrared_active_lines": 36, "strongest_line_cm-1": 1034, "its_intensity_km_per_mol": 2084, "total_intensity_km_per_mol": 13643, "highest_polar_longitudinal_frequency_cm-1": 1264, "lines": [{"frequency_cm-1": 54, "symmetry": "Bg", "relative_intensity": null, "raman_active": true, "kinetic_energy": "Hf 55%, O 41%"}, {"frequency_cm-1": 60, "symmetry": "Au (∥ b)", "relative_intensity": 0, "raman_active": false, "kinetic_energy": "Hf 55%, O 43%"}, {"frequency_cm-1": 89, "symmetry": "Bg", "relative_intensity": null, "raman_active": true, "kinetic_energy": "Hf 60%, O 39%"}, {"frequency_cm-1": 100, "symmetry": "Ag", "relative_intensity": null, "raman_active": true, "kinetic_energy": "Hf 67%, O 23%"}, {"frequency_cm-1": 107, "symmetry": "Bg", "relative_intensity": null, "raman_active": true, "kinetic_energy": "O 69%, Hf 20%"}, {"frequency_cm-1": 108, "symmetry": "Bu (⊥ b)", "relative_intensity": 0, "raman_active": false, "kinetic_energy": "Hf 69%, O 22%"}, {"frequency_cm-1": 122, "symmetry": "Bg", "relative_intensity": null, "raman_active": true, "kinetic_energy": "O 79%", "motion": "turns PO₄ groups"}, {"frequency_cm-1": 126, "symmetry": "Au (∥ b)", "relative_intensity": 0, "raman_active": false, "kinetic_energy": "O 67%, Hf 22%"}, {"frequency_cm-1": 131, "symmetry": "Ag", "relative_intensity": null, "raman_active": true, "kinetic_energy": "Hf 80%"}, {"frequency_cm-1": 138, "symmetry": "Ag", "relative_intensity": null, "raman_active": true, "kinetic_energy": "Hf 76%, O 17%"}, {"frequency_cm-1": 155, "symmetry": "Bg", "relative_intensity": null, "raman_active": true, "kinetic_energy": "O 84%", "motion": "turns PO₄ groups"}, {"frequency_cm-1": 159, "symmetry": "Bu (⊥ b)", "relative_intensity": 7, "raman_active": false, "kinetic_energy": "O 54%, Hf 29%, P 17%", "motion": "shifts PO₄ groups"}, {"frequency_cm-1": 162, "symmetry": "Ag", "relative_intensity": null, "raman_active": true, "kinetic_energy": "O 48%, Hf 36%, P 15%"}, {"frequency_cm-1": 168, "symmetry": "Bu (⊥ b)", "relative_intensity": 11, "raman_active": false, "kinetic_energy": "Hf 53%, O 38%"}, {"frequency_cm-1": 184, "symmetry": "Ag", "relative_intensity": null, "raman_active": true, "kinetic_energy": "O 80%"}, {"frequency_cm-1": 201, "symmetry": "Bg", "relative_intensity": null, "raman_active": true, "kinetic_energy": "O 91%"}, {"frequency_cm-1": 208, "symmetry": "Bu (⊥ b)", "relative_intensity": 3, "raman_active": false, "kinetic_energy": "O 47%, Hf 34%, P 20%", "motion": "shifts PO₄ groups"}, {"frequency_cm-1": 215, "symmetry": "Au (∥ b)", "relative_intensity": 0, "raman_active": false, "kinetic_energy": "O 92%", "motion": "turns PO₄ groups"}, {"frequency_cm-1": 223, "symmetry": "Au (∥ b)", "relative_intensity": 4, "raman_active": false, "kinetic_energy": "O 87%", "motion": "turns PO₄ groups"}, {"frequency_cm-1": 225, "symmetry": "Ag", "relative_intensity": null, "raman_active": true, "kinetic_energy": "Hf 83%"}, {"frequency_cm-1": 234, "symmetry": "Ag", "relative_intensity": null, "raman_active": true, "kinetic_energy": "O 61%, P 23%, Hf 16%", "motion": "shifts PO₄ groups"}, {"frequency_cm-1": 236, "symmetry": "Bu (⊥ b)", "relative_intensity": 5, "raman_active": false, "kinetic_energy": "O 59%, Hf 31%"}, {"frequency_cm-1": 243, "symmetry": "Au (∥ b)", "relative_intensity": 5, "raman_active": false, "kinetic_energy": "O 90%", "motion": "turns PO₄ groups"}, {"frequency_cm-1": 252, "symmetry": "Bu (⊥ b)", "relative_intensity": 13, "raman_active": false, "kinetic_energy": "O 68%, Hf 24%"}, {"frequency_cm-1": 260, "symmetry": "Ag", "relative_intensity": null, "raman_active": true, "kinetic_energy": "O 87%", "motion": "turns PO₄ groups"}, {"frequency_cm-1": 268, "symmetry": "Bg", "relative_intensity": null, "raman_active": true, "kinetic_energy": "O 96%"}, {"frequency_cm-1": 276, "symmetry": "Ag", "relative_intensity": null, "raman_active": true, "kinetic_energy": "O 72%, P 21%"}, {"frequency_cm-1": 279, "symmetry": "Bu (⊥ b)", "relative_intensity": 11, "raman_active": false, "kinetic_energy": "O 72%, Hf 16%"}, {"frequency_cm-1": 289, "symmetry": "Au (∥ b)", "relative_intensity": 0, "raman_active": false, "kinetic_energy": "O 92%"}, {"frequency_cm-1": 291, "symmetry": "Bu (⊥ b)", "relative_intensity": 4, "raman_active": false, "kinetic_energy": "O 82%", "motion": "stretches Hf–O"}, {"frequency_cm-1": 301, "symmetry": "Ag", "relative_intensity": null, "raman_active": true, "kinetic_energy": "O 66%, P 20%", "motion": "stretches Hf–O"}, {"frequency_cm-1": 323, "symmetry": "Bg", "relative_intensity": null, "raman_active": true, "kinetic_energy": "O 82%"}, {"frequency_cm-1": 326, "symmetry": "Au (∥ b)", "relative_intensity": 52, "raman_active": false, "kinetic_energy": "O 83%, Hf 16%"}, {"frequency_cm-1": 332, "symmetry": "Au (∥ b)", "relative_intensity": 5, "raman_active": false, "kinetic_energy": "O 91%"}, {"frequency_cm-1": 351, "symmetry": "Au (∥ b)", "relative_intensity": 0, "raman_active": false, "kinetic_energy": "O 98%", "motion": "bends PO₄ groups"}, {"frequency_cm-1": 353, "symmetry": "Bg", "relative_intensity": null, "raman_active": true, "kinetic_energy": "O 80%", "motion": "stretches Hf–O"}, {"frequency_cm-1": 393, "symmetry": "Bg", "relative_intensity": null, "raman_active": true, "kinetic_energy": "O 96%", "motion": "bends PO₄ groups"}, {"frequency_cm-1": 401, "symmetry": "Au (∥ b)", "relative_intensity": 0, "raman_active": false, "kinetic_energy": "O 96%", "motion": "bends PO₄ groups"}, {"frequency_cm-1": 403, "symmetry": "Bg", "relative_intensity": null, "raman_active": true, "kinetic_energy": "O 100%", "motion": "bends PO₄ groups"}, {"frequency_cm-1": 414, "symmetry": "Bu (⊥ b)", "relative_intensity": 37, "raman_active": false, "kinetic_energy": "O 94%", "motion": "bends PO₄ groups"}, {"frequency_cm-1": 442, "symmetry": "Ag", "relative_intensity": null, "raman_active": true, "kinetic_energy": "O 97%", "motion": "bends PO₄ groups"}, {"frequency_cm-1": 459, "symmetry": "Bu (⊥ b)", "relative_intensity": 8, "raman_active": false, "kinetic_energy": "O 97%", "motion": "bends PO₄ groups"}, {"frequency_cm-1": 478, "symmetry": "Ag", "relative_intensity": null, "raman_active": true, "kinetic_energy": "O 98%", "motion": "bends PO₄ groups"}, {"frequency_cm-1": 516, "symmetry": "Ag", "relative_intensity": null, "raman_active": true, "kinetic_energy": "O 98%", "motion": "stretches Hf–O"}, {"frequency_cm-1": 523, "symmetry": "Bu (⊥ b)", "relative_intensity": 6, "raman_active": false, "kinetic_energy": "O 98%", "motion": "stretches Hf–O"}, {"frequency_cm-1": 540, "symmetry": "Bu (⊥ b)", "relative_intensity": 6, "raman_active": false, "kinetic_energy": "O 71%, P 28%", "motion": "bends PO₄ groups"}, {"frequency_cm-1": 542, "symmetry": "Au (∥ b)", "relative_intensity": 1, "raman_active": false, "kinetic_energy": "O 56%, P 40%", "motion": "bends PO₄ groups"}, {"frequency_cm-1": 553, "symmetry": "Bg", "relative_intensity": null, "raman_active": true, "kinetic_energy": "O 63%, P 33%", "motion": "bends PO₄ groups"}, {"frequency_cm-1": 555, "symmetry": "Au (∥ b)", "relative_intensity": 0, "raman_active": false, "kinetic_energy": "O 63%, P 33%", "motion": "bends PO₄ groups"}, {"frequency_cm-1": 565, "symmetry": "Bg", "relative_intensity": null, "raman_active": true, "kinetic_energy": "O 64%, P 33%", "motion": "bends PO₄ groups"}, {"frequency_cm-1": 569, "symmetry": "Ag", "relative_intensity": null, "raman_active": true, "kinetic_energy": "O 68%, P 31%", "motion": "bends PO₄ groups"}, {"frequency_cm-1": 599, "symmetry": "Bu (⊥ b)", "relative_intensity": 19, "raman_active": false, "kinetic_energy": "O 68%, P 31%", "motion": "bends PO₄ groups"}, {"frequency_cm-1": 613, "symmetry": "Ag", "relative_intensity": null, "raman_active": true, "kinetic_energy": "O 69%, P 30%", "motion": "bends PO₄ groups"}, {"frequency_cm-1": 623, "symmetry": "Bu (⊥ b)", "relative_intensity": 6, "raman_active": false, "kinetic_energy": "O 71%, P 27%", "motion": "bends PO₄ groups"}, {"frequency_cm-1": 633, "symmetry": "Ag", "relative_intensity": null, "raman_active": true, "kinetic_energy": "O 68%, P 30%", "motion": "bends PO₄ groups"}, {"frequency_cm-1": 644, "symmetry": "Bu (⊥ b)", "relative_intensity": 35, "raman_active": false, "kinetic_energy": "O 76%, P 23%", "motion": "stretches Hf–O"}, {"frequency_cm-1": 659, "symmetry": "Ag", "relative_intensity": null, "raman_active": true, "kinetic_energy": "O 66%, P 33%", "motion": "bends PO₄ groups"}, {"frequency_cm-1": 660, "symmetry": "Bu (⊥ b)", "relative_intensity": 13, "raman_active": false, "kinetic_energy": "O 71%, P 27%", "motion": "bends PO₄ groups"}, {"frequency_cm-1": 715, "symmetry": "Ag", "relative_intensity": null, "raman_active": true, "kinetic_energy": "O 97%", "motion": "stretches Hf–O"}, {"frequency_cm-1": 946, "symmetry": "Bu (⊥ b)", "relative_intensity": 54, "raman_active": false, "kinetic_energy": "O 66%, P 34%", "motion": "stretches P–O antisymmetrically"}, {"frequency_cm-1": 978, "symmetry": "Ag", "relative_intensity": null, "raman_active": true, "kinetic_energy": "O 67%, P 33%", "motion": "stretches P–O antisymmetrically"}, {"frequency_cm-1": 1012, "symmetry": "Bu (⊥ b)", "relative_intensity": 43, "raman_active": false, "kinetic_energy": "O 79%, P 21%", "motion": "stretches P–O"}, {"frequency_cm-1": 1016, "symmetry": "Ag", "relative_intensity": null, "raman_active": true, "kinetic_energy": "O 66%, P 34%", "motion": "stretches P–O antisymmetrically"}, {"frequency_cm-1": 1031, "symmetry": "Ag", "relative_intensity": null, "raman_active": true, "kinetic_energy": "O 79%, P 21%", "motion": "stretches P–O"}, {"frequency_cm-1": 1034, "symmetry": "Bg", "relative_intensity": null, "raman_active": true, "kinetic_energy": "O 59%, P 41%", "motion": "stretches P–O antisymmetrically"}, {"frequency_cm-1": 1034, "symmetry": "Au (∥ b)", "relative_intensity": 100, "raman_active": false, "kinetic_energy": "O 59%, P 41%", "motion": "stretches P–O antisymmetrically"}, {"frequency_cm-1": 1038, "symmetry": "Bu (⊥ b)", "relative_intensity": 8, "raman_active": false, "kinetic_energy": "O 88%", "motion": "stretches P–O"}, {"frequency_cm-1": 1047, "symmetry": "Ag", "relative_intensity": null, "raman_active": true, "kinetic_energy": "O 79%, P 21%", "motion": "stretches P–O"}, {"frequency_cm-1": 1053, "symmetry": "Bu (⊥ b)", "relative_intensity": 13, "raman_active": false, "kinetic_energy": "O 87%", "motion": "stretches P–O"}, {"frequency_cm-1": 1073, "symmetry": "Ag", "relative_intensity": null, "raman_active": true, "kinetic_energy": "O 93%", "motion": "stretches P–O"}, {"frequency_cm-1": 1110, "symmetry": "Bu (⊥ b)", "relative_intensity": 55, "raman_active": false, "kinetic_energy": "O 67%, P 32%", "motion": "stretches P–O antisymmetrically"}, {"frequency_cm-1": 1117, "symmetry": "Bg", "relative_intensity": null, "raman_active": true, "kinetic_energy": "O 58%, P 42%", "motion": "stretches P–O antisymmetrically"}, {"frequency_cm-1": 1118, "symmetry": "Au (∥ b)", "relative_intensity": 95, "raman_active": false, "kinetic_energy": "O 58%, P 42%", "motion": "stretches P–O antisymmetrically"}, {"frequency_cm-1": 1152, "symmetry": "Ag", "relative_intensity": null, "raman_active": true, "kinetic_energy": "O 73%, P 27%", "motion": "stretches P–O antisymmetrically"}, {"frequency_cm-1": 1154, "symmetry": "Bu (⊥ b)", "relative_intensity": 33, "raman_active": false, "kinetic_energy": "O 73%, P 27%", "motion": "stretches P–O antisymmetrically"}]}, "structure": {"cell": {"a": 13.692, "b": 6.59, "c": 10.075, "beta": 131.69}, "sites": [["Hf", "4i", 0.0571, 0, 0.4028], ["Hf", "4i", 0.3158, 0, 0.8649], ["P", "4i", 0.1698, 0, 0.0427], ["P", "4i", 0.4075, 0, 0.6639], ["O", "4i", 0.0327, 0, 0.8566], ["O", "4i", 0.1142, 0, 0.6565], ["O", "4i", 0.2667, 0, 0.5963], ["O", "4i", 0.2732, 0, 0.025], ["O", "4i", 0.4847, 0, 0.8668], ["O", "8j", 0.0696, 0.3108, 0.3965], ["O", "8j", 0.1849, 0.1899, 0.1422]], "relaxed_in": "r²SCAN", "starting_structure": "a calculated one from the Materials Project"}, "ground_state": {"method": "r²SCAN", "program": "dft", "energy_above_hull_meV_per_atom": 0, "magnetic_order": "none"}, "notes_on_the_results": {"notes": ["The second strongest line, at 1118 cm⁻¹, is 95% as strong as the strongest, so a small error could make them change places.", "The Born charges, as means over directions and each element's atoms, are 5.14 for Hf, 4.21 for P and −2.08 for O. A line's dipole needn't follow from the mean Born charges, since their principal values run from −3.99 to −0.94 for O."]}, "run_times": {"this_property": ["r²SCAN DFPT Γ-point phonons, permittivity and Born charges with their ground state (26 atoms, 36 k-points, further k-points of its own for the field's response): 92 s on 16 vCPUs (AMD EPYC)."]}}